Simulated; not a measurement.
{"formula": "Zr8Si", "space_group": "I4/mmm", "property": "surface energy and work function", "of": {"face": "(1 0 0)", "termination": "Zr, with 2 Zr at 0.14 Å beneath it as cut"}, "method": {"name": "r²SCAN on a slab", "program": "dft", "known_error": "In our r²SCAN tests, work functions were 0.2 eV too low on average and up to 0.7 (37 faces of 16 crystals), and five elements' mean surface energies within 21% of measurement; compounds' are untested."}, "notes": ["The surface stress is rough: in our test on one face of a metal, it went from 0.8 to 1.9 N/m with the mesh and the thickness.", "The cut breaks 39.1 Zr–Zr (3.08 to 3.29 Å) and 4.9 Zr–Si (3.14 Å) bonds per nm², for the two new faces together.", "The slab is bare and stoichiometric. A learned potential (PET-OMat) chose its cut and starting positions, from which r²SCAN relaxed it. A reconstruction may have been missed, and no other thickness was tried."], "structure": {"cell": {"a": 9.577, "c": 4.268}, "sites": [["Zr", "8h", 0.3422, 0.3422, 0], ["Zr", "8i", 0.3279, 0, 0], ["Si", "2a", 0, 0, 0]], "relaxed_in": "r²SCAN", "starting_structure": "a calculated one from the Alexandria database", "slab": {"atoms": 27, "thickness_A": 14.4, "surface_cell": {"a": 4.27, "b": 9.58, "gamma": 90.0}}}, "values": {"surface_energy_J_per_m2": 1.74, "work_function_eV": 3.48, "tensile_surface_stress_averaged_over_directions_N_per_m": 2.6, "outer_atoms_move_out_from_slab_middle_A": {"Zr": -0.19}}, "ground_state": {"method": "r²SCAN", "program": "dft", "energy_above_hull_meV_per_atom": 140, "magnetic_order": "none"}, "run_times": {"this_property": ["The learned potential PET-OMat, first guess at the structure, which DFT may not use (9 atoms): 7 s on 4 vCPUs (AMD EPYC).", "The learned potential PET-OMat, screening and relaxations of candidate slabs, 3 runs (at most 112 atoms): from 37 s (1 face) to 4.6 min (12 faces) on 16 vCPUs (AMD EPYC), summing to 6.0 min.", "r²SCAN relaxation in a fixed cell, 2 runs (18 atoms, 81 k-points, cell with vacuum): 1.8 min (5 steps) and 3.3 min (6 steps) on 4 vCPUs (Intel Xeon 6975P-C).", "r²SCAN relaxation in a fixed cell, 4 runs (cell with vacuum): from 44 s (27 atoms, 36 k-points, 8 steps) to 4.4 min (54 atoms, 16 k-points, 6 steps) on 16 vCPUs (Intel Xeon), summing to 9.0 min.", "r²SCAN single point, 5 runs: from 72 s (9 atoms, 1,040 k-points) to 2.9 min (18 atoms, 104 k-points, cell with vacuum) on 4 vCPUs, summing to 9.4 min.", "r²SCAN single point, 5 runs: from 50 s (27 atoms, 78 k-points, cell with vacuum) to 2.6 min (54 atoms, 36 k-points, cell with vacuum) on 16 vCPUs (Intel Xeon), summing to 7.1 min.", "Together these used 6.9 vCPU-hours.", "These runs were for 6 cuts of its faces together."]}}